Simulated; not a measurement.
{"formula": "BiS2", "space_group": "P2_1", "property": "orbital make-up of the electronic states", "method": {"name": "r²SCAN+rVV10, with Löwdin's projections of the states", "program": "our DFT code", "known_error": "In our tests on 61 crystals, our DFT code and VASP agreed within 0.05 eV on a centre and 1 point on a share nine times in ten, but another choice of orbitals often changes a share by 10 to 60% of itself, and typically moves a centre by 0.1 eV, or by 0.3 for an early metal's d and 0.7 for a metal's p."}, "notes": ["Our DFT code projects the states on free atoms' orbitals, made orthogonal by Löwdin's method, and our own script averages over energy, so counts and shares are approximate.", "A shell's centre is the mean energy of the middle 80% of its filled states, over all its element's atoms, and its marks are the means around their 10% and 90% points. Its count includes its share of the bonds, so a formally empty shell has one too.", "Energies are from the valence-band top, and states are counted down to −17 eV. A shell may have gaps between its marks, so its centre is a mean and needn't be a level. Weight in a distant band can pull a mark far out, and the centre too.", "The shares of the highest filled and the lowest empty state are means over any states that are degenerate with them. Those within 0.3 eV can differ, since a flatter band nearby can outweigh that state.", "The rest of the states lies in shells that aren't named, such as most elements' outer s, or in no orbital, as between the atoms.", "These states are calculated without spin–orbit coupling, which would split Bi 6p.", "The remaining notes are on the crystal's structure and ground state.", "Without spin–orbit coupling, the gap in r²SCAN+rVV10 of a compound of Pb, Bi or Po can be far wider than the real one, as it is in PbTe and Bi₂Te₃.", "With spin–orbit coupling a gap in r²SCAN+rVV10 is usually too narrow, so it needn't be nearer the real one than the gap without."], "caution": "The crystal's structure or ground state is in some doubt; see the notes after the results.", "values": {"filled_shells": {"Bi 6s": {"electrons_per_atom": 1.9, "centre_eV": -10.15, "lower_mark_eV": -13.6, "upper_mark_eV": -3.7}, "Bi 6p": {"electrons_per_atom": 2.2, "centre_eV": null, "lower_mark_eV": null, "upper_mark_eV": -1.5}, "S 3p": {"electrons_per_atom": 4.5, "centre_eV": -2.69, "lower_mark_eV": -6.4, "upper_mark_eV": -0.5}}, "shares_within_0.3_eV_of_the_valence_band_top_percent": {"S 3p": 85, "Bi 6s": 7, "Bi 6p": 6, "the rest": 2}, "shares_within_0.3_eV_of_the_conduction_band_bottom_percent": {"Bi 6p": 49, "S 3p": 28, "Bi 6s": 3, "the rest": 19}, "shares_of_the_highest_filled_state_percent": {"S 3p": 85, "Bi 6s": 9, "Bi 6p": 4, "the rest": 2}, "shares_of_the_lowest_empty_state_percent": {"Bi 6p": 53, "S 3p": 23, "Bi 6s": 3, "the rest": 22}}, "structure": {"cell": {"a": 4.028, "b": 10.156, "c": 7.313, "beta": 106.03}, "sites": [["Bi", "2a", 0.0583, 0, 0.1192], ["Bi", "2a", 0.2796, 0.7647, 0.5584], ["S", "2a", 0.0838, 0.2538, 0.1693], ["S", "2a", 0.2958, 0.509, 0.591], ["S", "2a", 0.37, 0.2277, 0.7403], ["S", "2a", 0.4186, 0.0368, 0.8396]], "relaxed_in": "r²SCAN+rVV10", "starting_structure": "a guess, made by putting other elements into another crystal's structure, and relaxing or resizing it with learned potentials"}, "ground_state": {"method": "r²SCAN+rVV10", "program": "our DFT code", "energy_above_hull_meV_per_atom": 22, "magnetic_order": "none"}, "notes_on_the_results": {"notes": ["Part of Bi 6p lies far down, among the s bands, which pull its lower mark down to −12.0 eV, and can pull its centre too, which comes out at −4.27 eV, so neither is given as a value.", "The remaining notes are on the crystal's structure and ground state.", "The crystal's structure is within 0.1 Å of space group Cmc2_1.", "Another structure of this formula, one from the Materials Project in space group C2/m, lies 11 meV per atom below the crystal."]}, "run_times": {"this_property": ["Our DFT code, r²SCAN+rVV10 single point with density of states (12 atoms, 84 k-points, 672-point k-mesh for the density of states): 49 s on 16 vCPUs (AMD EPYC)."]}}